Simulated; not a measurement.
{"formula": "TaNbVW", "space_group": "F-43m", "property": "magnetic moments under pressure", "method": {"name": "r²SCAN, from cells of slightly less and more volume with the shape and atoms relaxed, at 0 K", "program": "dft", "known_error": "In our tests of r²SCAN on three strongly magnetic metals, the net moment's fall with pressure was within 12% of the measured one in two of them, but three times too small in YFe₂, and in 29 crystals whose d ln m/d ln V was 1 or more, another meta-GGA found no magnetic order in half, and typically differed by a factor of two in the rest."}, "notes": ["The values leave out spin–orbit coupling.", "The remaining notes are on the crystal's structure and ground state.", "r²SCAN can give a metal moments that are too large, or that the real one lacks, and can choose the wrong order."], "caution": "The crystal's structure or ground state is in some doubt; see the notes after the results.", "values": {"log_moment_slope_with_log_volume": 3.19, "hydrostatic_bulk_modulus_GPa": 190}, "structure": {"cell": {"a": 6.427}, "sites": [["Ta", "4a", 0, 0, 0], ["Nb", "4b", 0.5, 0.5, 0.5], ["V", "4c", 0.25, 0.25, 0.25], ["W", "4d", 0.75, 0.75, 0.75]], "relaxed_in": "r²SCAN", "starting_structure": "a calculated one from the Alexandria database"}, "ground_state": {"method": "r²SCAN", "program": "dft", "energy_above_hull_meV_per_atom": 77, "magnetic_order": "antiferromagnetic"}, "notes_on_the_results": {"notes": ["With 2% less and more volume (steps of 0.02 in ln V), and the shape and atoms relaxed, in the same magnetic order, the pressure changes by +3.96 and −3.64 GPa, which is a bulk modulus of 190 GPa.", "The integral of the spin density's size, which is 0.54 μB per atom, changes by −6.53% when squeezed and by +6.23% when stretched, so d ln m/d ln V is 3.19.", "The remaining notes are on the crystal's structure and ground state.", "In its magnetic order, a distortion strains the crystal by up to 0.3%, which is averaged out in the structure that is given."]}, "run_times": {"this_property": ["r²SCAN relaxation in a fixed cell, 7 runs (8 atoms, 864 k-points, spin-polarised): from 13 s (1 step) to 40 s (2 steps) on 16 vCPUs, summing to 2.9 min."]}}